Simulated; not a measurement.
{"formula": "Sc4Mg3Pd", "space_group": "P4/mmm", "property": "altermagnetism and spin splitting", "method": {"name": "r²SCAN", "program": "dft", "known_error": "Its classing of a given order agreed with a second analysis for all 137 antiferromagnets in our tests, so it is as sure as the calculated order and structure."}, "caution": "The crystal's structure or ground state is in some doubt; see the notes after the results.", "values": {"is_altermagnet": false, "largest_spin_moment_within_a_sphere_μB": 0.26}, "structure": {"cell": {"a": 3.441, "c": 14.71}, "sites": [["Sc", "2g", 0, 0, 0.1326], ["Sc", "2g", 0, 0, 0.3956], ["Mg", "1c", 0.5, 0.5, 0], ["Mg", "2h", 0.5, 0.5, 0.2618], ["Pd", "1d", 0.5, 0.5, 0.5]], "relaxed_in": "r²SCAN", "starting_structure": "a calculated one from the Alexandria database"}, "ground_state": {"method": "r²SCAN", "program": "dft", "energy_above_hull_meV_per_atom": 25, "magnetic_order": "antiferromagnetic", "kind_of_order_is_decided_in_this_method": false}, "notes_on_the_results": {"notes": ["In the calculated order, spins are parallel out to 3.44 Å, and opposed in all of the Sc1–Sc1 pairs at 3.90 Å and in none at 4.87 Å. An element's sites are numbered as they come in the structure. The real crystal's pattern can be another.", "It isn't an altermagnet, since an inversion takes one spin's atoms to the other's, which makes the two spins' bands the same at every k-point. None of the orders that were searched is one.", "The remaining notes are on the crystal's structure and ground state.", "The magnetic order is undecided, since the lowest states are too close to rank with confidence. DFT often gives a metal weak moments that the real one lacks, so this one's may not be real."]}}